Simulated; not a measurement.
{"pair": "H–Cr", "atomic_numbers": [1, 24], "series": ["Short-range repulsion between H and another atom", "Short-range repulsion between Cr and another atom"], "about": "The energy of two neutral atoms as they're pushed together, over that of the separate atoms in the same method. It sets how an ion scatters and slows in plasma etching, sputtering and implantation. Each value is that of the lowest electronic state found with the nuclei at rest. A real collision can be too fast to stay in that state, and can eject electrons, and in a solid the neighbours change the last few eV.", "method": "All-electron calculations in PySCF, spin-unrestricted, with scalar relativity (spin-free X2C), Gaussian nuclei, density fitting and no spin–orbit coupling. The basis is Dyall's uncontracted all-electron triple-zeta one, to which we added even-tempered diffuse functions, and d and f functions in its gaps. It has no counterpoise correction. Of the functionals, r²SCAN is the main one, and only ωB97M-V has a term for dispersion.", "search": "At each distance r²SCAN searched the spins and the numbers of filled σ, π, δ and φ orbitals, in the like double-zeta basis, with real orbitals and the symmetry C2v. It moved one electron at a time, tried the neighbouring distances' configurations and orbitals, and tried opposite spins on the two atoms. The other methods ranked up to twelve of its configurations within 2 eV of its lowest, in that basis. Its own lowest few and each of theirs were then run in the triple-zeta basis, where each method gives its lowest. They all start from r²SCAN's orbitals, so they can miss a state that it puts higher or lacks, as where Hartree–Fock would part the two spins further, or slide into another of the same symmetry. No solution's stability was tested, so one may be a saddle point, and too high. For each free atom, up to eight within 2 eV were run in every method. A d-block atom was also run from every high-spin filling of its s and d orbitals, and of their hybrids. Under about 100 eV, Hartree–Fock then made a like search of its own for the pair, and gives the lower of its two results. MP2 and CCSD(T) weren't run on that search's states.", "correlated_methods": "CCSD(T) is unrestricted MP2 in the triple-zeta basis, plus the difference between CCSD(T) and MP2 in the double-zeta one, without its highest empty orbitals. For the pair it's the lowest over the configurations that are lowest in r²SCAN, ωB97M-V or MP2. A run with an amplitude over 0.6 has broken down, and isn't counted, for the pair or for an atom. CCSD(T) also needs the same Hartree–Fock determinant in both bases. So under 100 eV it isn't given where a jump in the difference between their MP2 correlation energies suggests otherwise, as at about 0.2% of points. MP2 and CCSD(T) correlate all 25 electrons.", "formulas": "ZBL, Kr–C and Molière aren't calculations of this pair. They're the general screened Coulomb formulas that simulators of sputtering and implantation use, with the last two on Firsov's screening length, as in SDTrimSP's manual (Mutzke et al., report IPP 2019-02).", "numerical_checks": "A sample of 89 pairs was searched again, about twice as widely. Atoms with open d shells are the hardest to search, and there is one such atom in 39 of those pairs, and two in 14. Of the sample's 1845 distances, the second search was over 0.05 eV lower at 5 (at worst by 0.08 eV, for Mg–La at 2.2 Å, or 4% of its energy of 2.11 eV), and the first at 4 (at worst by 0.12 eV, for Br–Zr at 2 Å, or 7.1% of its energy of -1.67 eV). At 24 test geometries of 12 pairs, a much finer grid, exact integrals on the same density, and dropping fewer nearly dependent functions each moved r²SCAN's repulsion by at most 0.004 eV, and at most 0.7%.", "lab_check": "This sort of pair hasn't been checked against measurements, which we have only for pairs of noble gases. Pairs of noble gases missed our check against 26 curves of 14 pairs, which were fitted to the scattering of fast beams between 1954 and 1974, and mostly come from one review (Leonas, Sov. Phys. Usp. 15, 266 (1973)). At the middles of those curves, from 0.4 to 78 eV, r²SCAN's closest approach is off by a mean 5.4% (the mark was 5%, the signed mean is +3.7% and the worst 13%), CCSD(T)'s by 5.4% and the ZBL formula's by 9.7%. In its changes between pairs, of a mean 0.61 Å, r²SCAN is off by 21% (the mark was a third), with the right sign in 219 of the 222 over 0.1 Å.", "doubts": ["Some of these results are doubtful; see the notes after them."], "free_atoms_in_r²SCAN": {"H": {"spin": 1, "highest_filled_level_eV": -8.03}, "Cr": {"spin": 6, "highest_filled_level_eV": -3.82}}, "energies_eV": [{"distance_Å": 0.05, "r²SCAN": 4865.3, "LDA": 4865.1, "PBE0": 4865.1, "ωB97M-V": 4864.9, "Hartree–Fock": 4865.9, "MP2": 4865.0, "CCSD(T)": 4864.6, "ZBL": 4904.4, "Kr–C": 5008.9, "Molière": 4767.0}, {"distance_Å": 0.07, "r²SCAN": 3093.5, "LDA": 3093.1, "PBE0": 3093.4, "ωB97M-V": 3093.1, "Hartree–Fock": 3094.0, "MP2": 3093.1, "CCSD(T)": 3092.8, "ZBL": 3114.6, "Kr–C": 3187.1, "Molière": 3031.4}, {"distance_Å": 0.1, "r²SCAN": 1840.3, "LDA": 1839.7, "PBE0": 1840.3, "ωB97M-V": 1840.0, "Hartree–Fock": 1842.8, "MP2": 1840.2, "CCSD(T)": 1840.6, "ZBL": 1854.3, "Kr–C": 1898.7, "Molière": 1810.3}, {"distance_Å": 0.125, "r²SCAN": 1303.2, "LDA": 1302.5, "PBE0": 1303.1, "ωB97M-V": 1303.1, "Hartree–Fock": 1305.4, "MP2": 1303.0, "CCSD(T)": 1303.3, "ZBL": 1309.2, "Kr–C": 1341.0, "Molière": 1281.3}, {"distance_Å": 0.15, "r²SCAN": 972.1, "LDA": 971.2, "PBE0": 971.9, "ωB97M-V": 971.9, "Hartree–Fock": 974.3, "MP2": 971.9, "CCSD(T)": 972.1, "ZBL": 969.5, "Kr–C": 994.1, "Molière": 951.2}, {"distance_Å": 0.2, "r²SCAN": 594.2, "LDA": 593.1, "PBE0": 594.1, "ωB97M-V": 594.0, "Hartree–Fock": 596.4, "MP2": 594.1, "CCSD(T)": 594.3, "ZBL": 582.8, "Kr–C": 601.0, "Molière": 576.6}, {"distance_Å": 0.25, "r²SCAN": 387.5, "LDA": 386.5, "PBE0": 387.4, "ωB97M-V": 387.3, "Hartree–Fock": 389.5, "MP2": 387.4, "CCSD(T)": 387.6, "ZBL": 379.2, "Kr–C": 395.0, "Molière": 380.9}, {"distance_Å": 0.3, "r²SCAN": 260.8, "LDA": 260.0, "PBE0": 260.7, "ωB97M-V": 260.6, "Hartree–Fock": 262.6, "MP2": 260.7, "CCSD(T)": 260.8, "ZBL": 259.9, "Kr–C": 274.2, "Molière": 266.9}, {"distance_Å": 0.35, "r²SCAN": 179.5, "LDA": 178.8, "PBE0": 179.4, "ωB97M-V": 179.2, "Hartree–Fock": 181.1, "MP2": 179.4, "CCSD(T)": 179.4, "ZBL": 184.9, "Kr–C": 197.8, "Molière": 195.4}, {"distance_Å": 0.4, "r²SCAN": 126.1, "LDA": 125.5, "PBE0": 126.0, "ωB97M-V": 125.8, "Hartree–Fock": 127.5, "MP2": 125.9, "CCSD(T)": 126.0, "ZBL": 135.4, "Kr–C": 146.8, "Molière": 147.8}, {"distance_Å": 0.45, "r²SCAN": 90.35, "LDA": 89.78, "PBE0": 90.23, "ωB97M-V": 90.06, "Hartree–Fock": 91.66, "MP2": 90.21, "CCSD(T)": 90.28, "ZBL": 101.5, "Kr–C": 111.4, "Molière": 114.7}, {"distance_Å": 0.5, "r²SCAN": 66.02, "LDA": 65.44, "PBE0": 65.9, "ωB97M-V": 65.72, "Hartree–Fock": 67.28, "MP2": 65.89, "CCSD(T)": 65.9, "ZBL": 77.59, "Kr–C": 86.0, "Molière": 90.87}, {"distance_Å": 0.6, "r²SCAN": 37.05, "LDA": 36.43, "PBE0": 36.98, "ωB97M-V": 36.76, "Hartree–Fock": 38.44, "MP2": 36.97, "CCSD(T)": 36.94, "ZBL": 47.49, "Kr–C": 53.5, "Molière": 59.61}, {"distance_Å": 0.7, "r²SCAN": 21.71, "LDA": 21.03, "PBE0": 21.72, "ωB97M-V": 21.63, "Hartree–Fock": 23.5, "MP2": 21.66, "CCSD(T)": 21.78, "ZBL": 30.51, "Kr–C": 34.78, "Molière": 40.77}, {"distance_Å": 0.8, "r²SCAN": 12.8, "LDA": 12.11, "PBE0": 12.87, "ωB97M-V": 12.81, "Hartree–Fock": 14.93, "MP2": 12.82, "CCSD(T)": 12.89, "ZBL": 20.35, "Kr–C": 23.39, "Molière": 28.69}, {"distance_Å": 0.9, "r²SCAN": 7.251, "LDA": 6.576, "PBE0": 7.355, "ωB97M-V": 7.288, "Hartree–Fock": 9.292, "MP2": 7.453, "CCSD(T)": 7.353, "ZBL": 13.97, "Kr–C": 16.18, "Molière": 20.59}, {"distance_Å": 1.0, "r²SCAN": 3.646, "LDA": 3.013, "PBE0": 3.765, "ωB97M-V": 3.678, "Hartree–Fock": 5.534, "MP2": 3.925, "CCSD(T)": 3.737, "ZBL": 9.819, "Kr–C": 11.45, "Molière": 15.0}, {"distance_Å": 1.1, "r²SCAN": 1.278, "LDA": 0.693, "PBE0": 1.401, "ωB97M-V": 1.288, "Hartree–Fock": 3.004, "MP2": 1.592, "CCSD(T)": 1.35, "ZBL": 7.031, "Kr–C": 8.252, "Molière": 11.05}, {"distance_Å": 1.2, "r²SCAN": -0.261, "LDA": -0.8, "PBE0": -0.141, "ωB97M-V": -0.279, "Hartree–Fock": 1.31, "MP2": 0.091, "CCSD(T)": -0.207, "ZBL": 5.115, "Kr–C": 6.044, "Molière": 8.21}, {"distance_Å": 1.3, "r²SCAN": -1.233, "LDA": -1.731, "PBE0": -1.119, "ωB97M-V": -1.278, "Hartree–Fock": 0.198, "MP2": -0.808, "CCSD(T)": -1.186, "ZBL": 3.771, "Kr–C": 4.485, "Molière": 6.146}], "closest_approach": {"about": "The turning point of a head-on collision with that energy in the centre-of-mass frame, by interpolating each method's energies.", "values": [{"energy_eV": 1, "distance_Å": {"r²SCAN": 1.115, "LDA": 1.084, "PBE0": 1.122, "ωB97M-V": 1.115, "Hartree–Fock": 1.221, "MP2": 1.134, "CCSD(T)": 1.119, "ZBL": 1.784, "Kr–C": 1.856, "Molière": 1.97}, "formulas'_errors_in_%_of_r²SCAN's_distance": {"ZBL": 60.0, "Kr–C": 66.4, "Molière": 76.6}, "of_the_methods_but_Hartree–Fock": {"spread_in_%_of_r²SCAN's_distance": 4.5, "against_ZBL": "all stop the atoms closer together"}}, {"energy_eV": 3, "distance_Å": {"r²SCAN": 1.023, "LDA": 1.0, "PBE0": 1.028, "ωB97M-V": 1.024, "Hartree–Fock": 1.1, "MP2": 1.035, "CCSD(T)": 1.027, "ZBL": 1.378, "Kr–C": 1.441, "Molière": 1.557}, "formulas'_errors_in_%_of_r²SCAN's_distance": {"ZBL": 34.6, "Kr–C": 40.8, "Molière": 52.1}, "of_the_methods_but_Hartree–Fock": {"spread_in_%_of_r²SCAN's_distance": 3.4, "against_ZBL": "all stop the atoms closer together"}}, {"energy_eV": 10, "distance_Å": {"r²SCAN": 0.845, "LDA": 0.833, "PBE0": 0.847, "ωB97M-V": 0.845, "Hartree–Fock": 0.885, "MP2": 0.847, "CCSD(T)": 0.847, "ZBL": 0.995, "Kr–C": 1.041, "Molière": 1.133}, "formulas'_errors_in_%_of_r²SCAN's_distance": {"ZBL": 17.7, "Kr–C": 23.2, "Molière": 34.1}, "of_the_methods_but_Hartree–Fock": {"spread_in_%_of_r²SCAN's_distance": 1.7, "against_ZBL": "all stop the atoms closer together"}}, {"energy_eV": 30, "distance_Å": {"r²SCAN": 0.639, "LDA": 0.635, "PBE0": 0.639, "ωB97M-V": 0.638, "Hartree–Fock": 0.649, "MP2": 0.638, "CCSD(T)": 0.639, "ZBL": 0.704, "Kr–C": 0.736, "Molière": 0.787}, "formulas'_errors_in_%_of_r²SCAN's_distance": {"ZBL": 10.2, "Kr–C": 15.3, "Molière": 23.2}, "of_the_methods_but_Hartree–Fock": {"spread_in_%_of_r²SCAN's_distance": 0.6, "against_ZBL": "all stop the atoms closer together"}}, {"energy_eV": 100, "distance_Å": {"r²SCAN": 0.4344, "LDA": 0.4336, "PBE0": 0.4343, "ωB97M-V": 0.434, "Hartree–Fock": 0.4365, "MP2": 0.4342, "CCSD(T)": 0.4343, "ZBL": 0.4527, "Kr–C": 0.4704, "Molière": 0.479}, "formulas'_errors_in_%_of_r²SCAN's_distance": {"ZBL": 4.2, "Kr–C": 8.3, "Molière": 10.3}, "of_the_methods_but_Hartree–Fock": {"spread_in_%_of_r²SCAN's_distance": 0.2, "against_ZBL": "all stop the atoms closer together"}}, {"energy_eV": 300, "distance_Å": {"r²SCAN": 0.2819, "LDA": 0.2816, "PBE0": 0.2819, "ωB97M-V": 0.2818, "Hartree–Fock": 0.2827, "MP2": 0.2819, "CCSD(T)": 0.2819, "ZBL": 0.2803, "Kr–C": 0.2871, "Molière": 0.2828}, "formulas'_errors_in_%_of_r²SCAN's_distance": {"ZBL": -0.6, "Kr–C": 1.8, "Molière": 0.3}, "of_the_methods_but_Hartree–Fock": {"spread_in_%_of_r²SCAN's_distance": 0.1, "against_ZBL": "all stop the atoms farther apart"}}, {"energy_eV": 1000, "distance_Å": {"r²SCAN": 0.1474, "LDA": 0.1474, "PBE0": 0.1474, "ωB97M-V": 0.1474, "Hartree–Fock": 0.1476, "MP2": 0.1474, "CCSD(T)": 0.1474, "ZBL": 0.1473, "Kr–C": 0.1495, "Molière": 0.1456}, "formulas'_errors_in_%_of_r²SCAN's_distance": {"ZBL": -0.1, "Kr–C": 1.4, "Molière": -1.3}, "of_the_methods_but_Hartree–Fock": {"spread_in_%_of_r²SCAN's_distance": 0.1, "against_ZBL": "all stop the atoms farther apart"}}, {"energy_eV": 3000, "distance_Å": {"r²SCAN": 0.0715, "LDA": 0.0715, "PBE0": 0.0715, "ωB97M-V": 0.0715, "Hartree–Fock": 0.0716, "MP2": 0.0715, "CCSD(T)": 0.0715, "ZBL": 0.0719, "Kr–C": 0.0731, "Molière": 0.0705}, "formulas'_errors_in_%_of_r²SCAN's_distance": {"ZBL": 0.5, "Kr–C": 2.2, "Molière": -1.4}, "of_the_methods_but_Hartree–Fock": {"spread_in_%_of_r²SCAN's_distance": 0.0, "against_ZBL": "all stop the atoms closer together"}}]}, "momentum_transfer_cross_section": {"about": "The classical scattering integral of 1 − cos θ over the impact area, at that energy in the centre-of-mass frame, by our own quadrature. A calculated curve counts only where it's positive, so the pair's attraction is left out. The nuclear stopping is the energy that the moving atom loses to one at rest, integrated over the impact area, and so is that area times half its loss in a head-on collision. It's for the elements' mean masses, and leaves out electronic stopping.", "values": [{"energy_eV": 100, "area_Å²": {"r²SCAN": 0.782, "LDA": 0.777, "PBE0": 0.78, "ωB97M-V": 0.779, "Hartree–Fock": 0.792, "MP2": 0.78, "CCSD(T)": 0.781, "ZBL": 0.88, "Kr–C": 0.957, "Molière": 1.04}, "formulas'_errors_in_%_of_r²SCAN's_area": {"ZBL": 12.5, "Kr–C": 22.5, "Molière": 33.3}, "nuclear_stopping": {"H on Cr": {"energy_in_the_laboratory_eV": 102, "eV_Å²": {"r²SCAN": 2.97, "ZBL": 3.35}}, "Cr on H": {"energy_in_the_laboratory_eV": 5258, "eV_Å²": {"r²SCAN": 153.0, "ZBL": 173.0}}}}, {"energy_eV": 300, "area_Å²": {"r²SCAN": 0.355, "LDA": 0.354, "PBE0": 0.355, "ωB97M-V": 0.354, "Hartree–Fock": 0.357, "MP2": 0.355, "CCSD(T)": 0.355, "ZBL": 0.365, "Kr–C": 0.389, "Molière": 0.391}, "formulas'_errors_in_%_of_r²SCAN's_area": {"ZBL": 2.7, "Kr–C": 9.5, "Molière": 10.0}, "nuclear_stopping": {"H on Cr": {"energy_in_the_laboratory_eV": 306, "eV_Å²": {"r²SCAN": 4.05, "ZBL": 4.16}}, "Cr on H": {"energy_in_the_laboratory_eV": 15775, "eV_Å²": {"r²SCAN": 209.0, "ZBL": 215.0}}}}, {"energy_eV": 1000, "area_Å²": {"r²SCAN": 0.117, "LDA": 0.116, "PBE0": 0.117, "ωB97M-V": 0.117, "Hartree–Fock": 0.117, "MP2": 0.117, "CCSD(T)": 0.117, "ZBL": 0.115, "Kr–C": 0.119, "Molière": 0.115}, "formulas'_errors_in_%_of_r²SCAN's_area": {"ZBL": -1.6, "Kr–C": 2.3, "Molière": -1.6}, "nuclear_stopping": {"H on Cr": {"energy_in_the_laboratory_eV": 1019, "eV_Å²": {"r²SCAN": 4.43, "ZBL": 4.37}}, "Cr on H": {"energy_in_the_laboratory_eV": 52583, "eV_Å²": {"r²SCAN": 229.0, "ZBL": 225.0}}}}, {"energy_eV": 3000, "area_Å²": {"r²SCAN": 0.0322, "LDA": 0.0322, "PBE0": 0.0322, "ωB97M-V": 0.0322, "Hartree–Fock": 0.0323, "MP2": 0.0322, "CCSD(T)": 0.0322, "ZBL": 0.0322, "Kr–C": 0.0333, "Molière": 0.0314}, "formulas'_errors_in_%_of_r²SCAN's_area": {"ZBL": 0.0, "Kr–C": 3.3, "Molière": -2.5}, "nuclear_stopping": {"H on Cr": {"energy_in_the_laboratory_eV": 3058, "eV_Å²": {"r²SCAN": 3.68, "ZBL": 3.68}}, "Cr on H": {"energy_in_the_laboratory_eV": 157750, "eV_Å²": {"r²SCAN": 190.0, "ZBL": 190.0}}}}]}, "electronic_states": {"about": "In r²SCAN. The screening is the energy as a share of the bare nuclei's repulsion. The spin is the excess of electrons with one spin over those with the other, or 2S. Where S² is well over S(S + 1), the determinant mixes several spin states, and its spin needn't be the true ground state's. Other methods' spins are given where their lowest configuration's differs. A dipole is positive if the second atom's end is. The next configuration's energy is over the lowest's, and is given only where one that was run lies within 1 eV. It has to differ in its numbers of σ, π, δ or φ electrons, or of doubly filled orbitals.", "values": [{"distance_Å": 0.05, "screening": 0.704, "electrons": "13 σ, 10 π, 2 δ", "spin": 5, "S²": 8.78, "highest_filled_level_eV": -4.4, "dipole_D": 0.35, "starts_tried": 16}, {"distance_Å": 0.07, "screening": 0.627, "electrons": "13 σ, 10 π, 2 δ", "spin": 5, "S²": 8.78, "highest_filled_level_eV": -4.11, "dipole_D": 0.45, "next_configuration_eV": 0.93, "starts_tried": 17}, {"distance_Å": 0.1, "screening": 0.532, "electrons": "13 σ, 10 π, 2 δ", "spin": 5, "S²": 8.77, "highest_filled_level_eV": -3.62, "dipole_D": 0.35, "starts_tried": 16}, {"distance_Å": 0.125, "screening": 0.471, "electrons": "13 σ, 10 π, 2 δ", "spin": 5, "S²": 8.76, "highest_filled_level_eV": -3.33, "dipole_D": 0.23, "starts_tried": 17}, {"distance_Å": 0.15, "screening": 0.422, "electrons": "13 σ, 10 π, 2 δ", "spin": 5, "S²": 8.75, "highest_filled_level_eV": -3.86, "dipole_D": 0.24, "starts_tried": 15}, {"distance_Å": 0.2, "screening": 0.344, "electrons": "13 σ, 10 π, 2 δ", "spin": 5, "S²": 8.75, "highest_filled_level_eV": -3.48, "dipole_D": 0.22, "starts_tried": 17}, {"distance_Å": 0.25, "screening": 0.28, "electrons": "13 σ, 10 π, 2 δ", "spin": 5, "S²": 8.75, "highest_filled_level_eV": -3.26, "dipole_D": 0.25, "starts_tried": 17}, {"distance_Å": 0.3, "screening": 0.226, "electrons": "13 σ, 10 π, 2 δ", "spin": 5, "S²": 8.75, "highest_filled_level_eV": -3.16, "dipole_D": 0.32, "starts_tried": 16}, {"distance_Å": 0.35, "screening": 0.182, "electrons": "13 σ, 10 π, 2 δ", "spin": 5, "S²": 8.75, "highest_filled_level_eV": -3.09, "dipole_D": 0.43, "starts_tried": 16}, {"distance_Å": 0.4, "screening": 0.146, "electrons": "13 σ, 10 π, 2 δ", "spin": 5, "S²": 8.75, "highest_filled_level_eV": -3.05, "dipole_D": 0.55, "spin_in_other_methods": {"Hartree–Fock": 3}, "next_configuration_eV": 0.9, "starts_tried": 16}, {"distance_Å": 0.45, "screening": 0.118, "electrons": "13 σ, 10 π, 2 δ", "spin": 5, "S²": 8.75, "highest_filled_level_eV": -3.0, "dipole_D": 0.67, "spin_in_other_methods": {"Hartree–Fock": 3}, "next_configuration_eV": 0.81, "starts_tried": 17}, {"distance_Å": 0.5, "screening": 0.0955, "electrons": "13 σ, 10 π, 2 δ", "spin": 5, "S²": 8.75, "highest_filled_level_eV": -2.98, "dipole_D": 0.76, "spin_in_other_methods": {"ωB97M-V": 3, "Hartree–Fock": 3, "CCSD(T)": 3}, "next_configuration_eV": 0.73, "starts_tried": 17}, {"distance_Å": 0.6, "screening": 0.0643, "electrons": "13 σ, 10 π, 2 δ", "spin": 5, "S²": 8.75, "highest_filled_level_eV": -3.06, "dipole_D": 0.93, "spin_in_other_methods": {"ωB97M-V": 3, "Hartree–Fock": 3, "CCSD(T)": 3}, "next_configuration_eV": 0.69, "starts_tried": 17}, {"distance_Å": 0.7, "screening": 0.044, "electrons": "13 σ, 10 π, 2 δ", "spin": 5, "S²": 8.75, "highest_filled_level_eV": -3.29, "dipole_D": 1.08, "spin_in_other_methods": {"ωB97M-V": 3, "Hartree–Fock": 3}, "next_configuration_eV": 0.83, "starts_tried": 16}, {"distance_Å": 0.8, "screening": 0.0296, "electrons": "13 σ, 10 π, 2 δ", "spin": 5, "S²": 8.75, "highest_filled_level_eV": -3.52, "dipole_D": 1.21, "starts_tried": 16}, {"distance_Å": 0.9, "screening": 0.0189, "electrons": "13 σ, 10 π, 2 δ", "spin": 5, "S²": 8.76, "highest_filled_level_eV": -3.72, "dipole_D": 1.34, "starts_tried": 16}, {"distance_Å": 1.0, "screening": 0.0105, "electrons": "13 σ, 10 π, 2 δ", "spin": 5, "S²": 8.76, "highest_filled_level_eV": -3.91, "dipole_D": 1.46, "starts_tried": 16}, {"distance_Å": 1.1, "screening": 0.00407, "electrons": "13 σ, 10 π, 2 δ", "spin": 5, "S²": 8.77, "highest_filled_level_eV": -4.08, "dipole_D": 1.62, "starts_tried": 16}, {"distance_Å": 1.2, "screening": -0.000907, "electrons": "13 σ, 10 π, 2 δ", "spin": 5, "S²": 8.78, "highest_filled_level_eV": -4.22, "dipole_D": 1.79, "starts_tried": 16}, {"distance_Å": 1.3, "screening": -0.00464, "electrons": "13 σ, 10 π, 2 δ", "spin": 5, "S²": 8.78, "highest_filled_level_eV": -4.34, "dipole_D": 1.99, "starts_tried": 16}]}, "convergence_with_the_basis": [{"distance_Å": 0.07, "r²SCAN_eV": {"double_zeta": 3094.2, "triple_zeta": 3093.5, "quadruple_zeta": 3093.4}, "triple_over_quadruple_in_%": 0.0}, {"distance_Å": 0.3, "r²SCAN_eV": {"double_zeta": 261.2, "triple_zeta": 260.8, "quadruple_zeta": 260.8}, "triple_over_quadruple_in_%": 0.0}, {"distance_Å": 0.6, "r²SCAN_eV": {"double_zeta": 37.26, "triple_zeta": 37.05, "quadruple_zeta": 36.96}, "triple_over_quadruple_in_%": 0.3}, {"distance_Å": 1.0, "r²SCAN_eV": {"double_zeta": 3.638, "triple_zeta": 3.646, "quadruple_zeta": 3.632}, "triple_over_quadruple_in_%": 0.4}], "against_VASP": {"about": "How close VASP's PAW files can come. These are other runs than those above: r²SCAN without spin and with Fermi smearing of 0.3 eV, for the pair and its atoms, so that both codes treat spin and occupations alike. The values are free energies. VASP had its PBE-made files, a cubic box of 11 Å and the stated cutoff. Its error is against PySCF with all electrons, and includes those of its frozen cores, its overlapping spheres, its cutoff and its box, and that of PySCF's basis. The box's reached 3.5% in tests with Cs, at 3 eV. VASP's error is given as a percentage only where the all-electron repulsion is over 3 eV. A null is a run that didn't converge or finish, as VASP's may not where its spheres overlap far.", "values": [{"distance_Å": 0.3, "all_electrons_eV": 257.7, "VASP_eV": {"H and Cr at 400 eV": 162.2, "H and Cr_pv at 400 eV": 269.2, "H_h_GW and Cr_sv_GW at 900 eV": 294.0}, "error_in_%": {"H and Cr at 400 eV": -37.1, "H and Cr_pv at 400 eV": 4.4, "H_h_GW and Cr_sv_GW at 900 eV": 14.1}}, {"distance_Å": 0.35, "all_electrons_eV": 176.3, "VASP_eV": {"H and Cr at 400 eV": 123.2, "H and Cr_pv at 400 eV": 197.6, "H_h_GW and Cr_sv_GW at 900 eV": 210.0}, "error_in_%": {"H and Cr at 400 eV": -30.1, "H and Cr_pv at 400 eV": 12.1, "H_h_GW and Cr_sv_GW at 900 eV": 19.1}}, {"distance_Å": 0.4, "all_electrons_eV": 122.9, "VASP_eV": {"H and Cr at 400 eV": 94.79, "H and Cr_pv at 400 eV": 146.3, "H_h_GW and Cr_sv_GW at 900 eV": 150.9}, "error_in_%": {"H and Cr at 400 eV": -22.9, "H and Cr_pv at 400 eV": 19.0, "H_h_GW and Cr_sv_GW at 900 eV": 22.8}}, {"distance_Å": 0.45, "all_electrons_eV": 87.15, "VASP_eV": {"H and Cr at 400 eV": 73.45, "H and Cr_pv at 400 eV": 108.7, "H_h_GW and Cr_sv_GW at 900 eV": 108.7}, "error_in_%": {"H and Cr at 400 eV": -15.7, "H and Cr_pv at 400 eV": 24.7, "H_h_GW and Cr_sv_GW at 900 eV": 24.7}}, {"distance_Å": 0.5, "all_electrons_eV": 62.84, "VASP_eV": {"H and Cr at 400 eV": 57.11, "H and Cr_pv at 400 eV": 80.85, "H_h_GW and Cr_sv_GW at 900 eV": 78.26}, "error_in_%": {"H and Cr at 400 eV": -9.1, "H and Cr_pv at 400 eV": 28.7, "H_h_GW and Cr_sv_GW at 900 eV": 24.6}}, {"distance_Å": 0.6, "all_electrons_eV": 33.98, "VASP_eV": {"H and Cr at 400 eV": 34.48, "H and Cr_pv at 400 eV": 44.57, "H_h_GW and Cr_sv_GW at 900 eV": 40.5}, "error_in_%": {"H and Cr at 400 eV": 1.5, "H and Cr_pv at 400 eV": 31.2, "H_h_GW and Cr_sv_GW at 900 eV": 19.2}}, {"distance_Å": 0.7, "all_electrons_eV": 18.84, "VASP_eV": {"H and Cr at 400 eV": 20.36, "H and Cr_pv at 400 eV": 24.11, "H_h_GW and Cr_sv_GW at 900 eV": 20.99}, "error_in_%": {"H and Cr at 400 eV": 8.1, "H and Cr_pv at 400 eV": 28.0, "H_h_GW and Cr_sv_GW at 900 eV": 11.4}}, {"distance_Å": 0.8, "all_electrons_eV": 10.16, "VASP_eV": {"H and Cr at 400 eV": 11.35, "H and Cr_pv at 400 eV": 12.47, "H_h_GW and Cr_sv_GW at 900 eV": 10.71}, "error_in_%": {"H and Cr at 400 eV": 11.8, "H and Cr_pv at 400 eV": 22.7, "H_h_GW and Cr_sv_GW at 900 eV": 5.5}}, {"distance_Å": 0.9, "all_electrons_eV": 4.822, "VASP_eV": {"H and Cr at 400 eV": 5.544, "H and Cr_pv at 400 eV": 5.746, "H_h_GW and Cr_sv_GW at 900 eV": 4.931}, "error_in_%": {"H and Cr at 400 eV": 15.0, "H and Cr_pv at 400 eV": 19.2, "H_h_GW and Cr_sv_GW at 900 eV": 2.3}}, {"distance_Å": 1.0, "all_electrons_eV": 1.404, "VASP_eV": {"H and Cr at 400 eV": 1.798, "H and Cr_pv at 400 eV": 1.783, "H_h_GW and Cr_sv_GW at 900 eV": 1.434}}, {"distance_Å": 1.1, "all_electrons_eV": -0.808, "VASP_eV": {"H and Cr at 400 eV": -0.603, "H and Cr_pv at 400 eV": -0.615, "H_h_GW and Cr_sv_GW at 900 eV": -0.78}}, {"distance_Å": 1.2, "all_electrons_eV": -2.216, "VASP_eV": {"H and Cr at 400 eV": -2.114, "H and Cr_pv at 400 eV": -2.092, "H_h_GW and Cr_sv_GW at 900 eV": -2.186}}, {"distance_Å": 1.3, "all_electrons_eV": -3.077, "VASP_eV": {"H and Cr at 400 eV": -3.028, "H and Cr_pv at 400 eV": -2.984, "H_h_GW and Cr_sv_GW at 900 eV": -3.046}}, {"distance_Å": 1.4, "all_electrons_eV": -3.562, "VASP_eV": {"H and Cr at 400 eV": -3.54, "H and Cr_pv at 400 eV": -3.488, "H_h_GW and Cr_sv_GW at 900 eV": -3.53}}]}, "notes_on_the_results": {"doubts": ["At 0.1, 0.125 Å a coupled-cluster amplitude is over 0.25, so one determinant describes the pair poorly, and MP2 and CCSD(T) are less sure there."]}, "run_times": ["a free atom's levels in PySCF, in r²SCAN and then Hartree–Fock, to choose its frozen core, 2 runs (1 atoms): 2 to 7 s each on 16 vCPUs (AMD EPYC).", "all-electron runs of a free atom in PySCF: a search of its configurations in r²SCAN, and then LDA, PBE0, ωB97M-V, Hartree–Fock, MP2 and CCSD(T), 2 runs (1 atoms): 9 to 78 s each on 16 vCPUs (AMD EPYC, Intel Xeon).", "all-electron runs of the pair at each distance in PySCF: a search of its configurations in r²SCAN, and then LDA, PBE0, ωB97M-V, Hartree–Fock, MP2 and CCSD(T) (2 atoms): 1,006 s on 16 vCPUs (Intel Xeon).", "a search of the pair's configurations, in all-electron Hartree–Fock in PySCF (2 atoms): 77 s on 16 vCPUs (AMD EPYC).", "all-electron runs of a free atom in PySCF, from each high-spin filling of its s and d orbitals: r²SCAN, LDA, PBE0, ωB97M-V, Hartree–Fock, MP2 and CCSD(T) (1 atoms): 167 s on 16 vCPUs (AMD EPYC).", "all-electron r²SCAN single points without spin in PySCF, of the pair and its atoms (2 atoms): 44 s on 16 vCPUs (AMD EPYC)."]}